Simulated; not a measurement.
{"formula": "Zr2ZnN", "space_group": "R-3m", "property": "electric field gradients and quadrupole couplings", "method": {"name": "r²SCAN", "program": "dft", "known_error": "In our tests on 74 crystals, 83 quadrupole couplings of various elements lay typically 10% from the measured ones, and within 25% four times in five, though small ones can be far off."}, "notes": ["The gradients are for atoms at rest. Vzz is the tensor's principal value of largest size. A coupling is the size of eQVzz/h, for the isotope's tabulated quadrupole moment Q (Stone, IAEA, INDC(NDS)-0833, 2021)."], "caution": "Some of these results are doubtful; see the notes after them.", "values": {"sites": {"Zr": {"Vzz_1e21_V_per_m2": 4.91, "asymmetry": 0.0, "isotope": "91Zr", "quadrupole_coupling_size_MHz": 20.9, "highest_NQR_line_MHz": 6.27}, "Zn": {"Vzz_1e21_V_per_m2": -10.5, "asymmetry": 0.0, "isotope": "67Zn", "quadrupole_coupling_size_MHz": 31.0, "highest_NQR_line_MHz": 9.3}, "N": {"Vzz_1e21_V_per_m2": -0.56, "asymmetry": 0.0, "Vzz_axis": "along c", "isotope": "14N", "quadrupole_coupling_size_MHz": 0.278, "highest_NQR_line_MHz": 0.209}}}, "structure": {"cell": {"a": 3.278, "c": 20.728}, "sites": [["Zr", "6c", 0, 0, 0.2271], ["Zn", "3a", 0, 0, 0], ["N", "3b", 0, 0, 0.5]], "relaxed_in": "r²SCAN", "starting_structure": "a calculated one from the Alexandria database"}, "ground_state": {"method": "r²SCAN", "program": "dft", "energy_above_hull_meV_per_atom": 97, "magnetic_order": "none"}, "notes_on_the_results": {"notes": ["By Löwdin's projections, N's p orbital along the axis of Vzz holds 1.42 electrons, and the two across it 1.39 each on average. These counts move charge from anions to cations, so they compare only between sites with like neighbours, and to about 0.03 electron. In our tests an imbalance of under 0.2 electron followed the gradient poorly.", "At Zr and Zn, a coarser mesh of k-points may change the gradient by up to a quarter, or by 0.04 × 10²¹ V/m² where it is small.", "The remaining notes are on the crystal's structure and ground state.", "Another structure of this formula, one built by analogy with a form of Ti₂ZnN, in space group Cmcm, lies 70 meV per atom below the crystal."]}, "run_times": {"this_property": ["r²SCAN single point with electric field gradients (4 atoms, 17,150 k-points): 17 s on 16 vCPUs (AMD EPYC).", "r²SCAN single point with electric field gradients (4 atoms, 6,250 k-points): 28 s on 4 vCPUs (AMD EPYC).", "r²SCAN single point (4 atoms, 3,200 k-points): 21 s on 4 vCPUs (AMD EPYC).", "Together these used 7.8 vCPU-minutes."]}}